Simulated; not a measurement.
{"formula": "Ca8RhPt2", "space_group": "Cm", "property": "relaxed structure and formation energy", "method": {"name": "r²SCAN", "program": "our DFT code", "known_error": "On alloys and other crystals with few anions or none in our tests, it missed measured formation enthalpies by 0.05 eV per atom and volumes by 1.5% on average. Its competing phases and elements may have used any of our builds. Put on one zero, their energies agreed within 0.13 meV per atom in nine of ten, but about one magnetic run in fifty ended in another state."}, "notes": ["A learned potential took the relaxation's first steps, and DFT finished it. No distortion of lower symmetry was looked for, except any that an order of spins or orbitals brings, so the crystal may be unstable against one.", "The values with spin–orbit coupling rest on a further run, with no atom moved. All the others leave it out. In our tests on six compounds, our DFT code and VASP differed by 0.01 eV per atom on average in the coupling's effect on the formation energy.", "The hull is built from a list of measured and predicted phases of these elements, in the same method. Most of those were relaxed by a learned potential and then loosely by DFT, which in a few left the potential's cell as it was.", "In our tests the cohesive energies of 22 transition metals missed by 0.4 eV per atom on average, and a compound carries its elements' errors in proportion.", "The states at the Fermi level are averaged over about 0.1 eV.", "A label such as Ca1 counts that element's sites, in the structure's order.", "The formation energy is relative to fcc Ca, fcc Rh and fcc Pt.", "Our list of phases has no other structure of this formula, so none was compared."], "values": {"formation_energy_eV_per_atom": -0.496, "energy_above_hull_meV_per_atom": 85, "cohesive_energy_eV_per_atom": 3.54, "band_gap_eV": 0.0, "states_at_fermi_level_per_eV_per_atom": 0.43, "unenhanced_sommerfeld_coefficient_mJ_per_K2_per_mol_of_atoms": 1.02, "density_g_per_cm3": 4.14, "volume_Å3_per_atom": 29.67, "magnetic_order": "none", "formation_energy_with_spin_orbit_eV_per_atom": -0.476, "band_gap_with_spin_orbit_eV": 0.0, "states_at_fermi_level_with_spin_orbit_per_eV_per_atom": 0.45, "dimensions_of_bonding": 3, "is_polar": true, "nearest_neighbours_Å": {"Ca–Pt": 2.86, "Ca–Rh": 2.93}, "neighbours": {"Ca1": "2 Pt at 3.06 Å, 1 Rh at 3.14 Å and 2 Ca at 3.49 Å", "Ca2 and Ca5": "2 Pt at 2.92 to 3.00 Å, 1 Rh at 2.93 to 3.17 Å and 8 Ca at 3.35 to 3.99 Å", "Ca3": "1 Rh at 2.95 Å, 2 Pt at 3.31 and 3.46 Å and 6 Ca at 3.53 to 3.75 Å", "Ca4": "2 Pt at 2.86 and 2.89 Å, 1 Rh at 3.02 Å and 7 Ca at 3.35 to 3.73 Å", "Rh": "8 Ca at 2.93 to 3.17 Å", "Pt": "8 Ca at 2.86 to 3.46 Å"}, "lowest_mixture_of_other_formulas": [{"formula": "Ca5Pt2", "space_group": "C2/c", "share_of_atoms": 0.636, "formation_energy_eV_per_atom": -0.738, "structure_is_from": "the Materials Project"}, {"formula": "Ca3Rh", "space_group": "Pnma", "share_of_atoms": 0.364, "formation_energy_eV_per_atom": -0.305, "structure_is_by_analogy": true}], "energy_above_that_mixture_meV_per_atom": 85}, "structure": {"cell": {"a": 8.689, "b": 12.76, "c": 6.211, "beta": 108.58}, "sites": [["Ca", "2a", 0, 0, 0], ["Ca", "2a", 0.29, 0, 0.6145], ["Ca", "4b", 0.1359, 0.2896, 0.7937], ["Ca", "4b", 0.3456, 0.3689, 0.3802], ["Ca", "4b", 0.4395, 0.1334, 0.1852], ["Rh", "2a", 0.6367, 0, 0.9913], ["Pt", "4b", 0.1513, 0.1837, 0.3138]], "relaxed_in": "r²SCAN", "before_relaxation": {"source": "a calculated one from the Alexandria database", "space_group": "Cm", "cell": {"a": 8.732, "b": 12.888, "c": 6.165, "beta": 108.84}, "sites": [["Ca", "2a", 0, 0, 0], ["Ca", "2a", 0.2891, 0, 0.6174], ["Ca", "4b", 0.1355, 0.288, 0.7969], ["Ca", "4b", 0.3458, 0.3696, 0.3831], ["Ca", "4b", 0.4389, 0.1326, 0.1891], ["Rh", "2a", 0.6365, 0, 0.9893], ["Pt", "4b", 0.1508, 0.1845, 0.3161]]}}, "notes_on_the_results": {"notes": ["No moments survive from a start with parallel spins."]}, "run_times": {"relaxation_and_ground_state": ["The learned potential PET-MAD, first guess at the structure, which DFT may not use (11 atoms): 9 s on 4 vCPUs (Intel Xeon).", "Our DFT code, r²SCAN single point, 2 runs (11 atoms): 19 s (96 k-points, light settings) and 48 s (30 k-points, spin-polarised) on 4 vCPUs.", "Our DFT code, r²SCAN single point, 2 runs (11 atoms): 17 s (96 k-points, spin-polarised, light settings) and 20 s (288 k-points) on 16 vCPUs (AMD EPYC).", "Our DFT code, r²SCAN relaxation (11 atoms, 135 k-points, 4 steps): 14 s on 16 vCPUs (AMD EPYC).", "Our DFT code, r²SCAN single point with band energies (11 atoms, 150 k-points, bands at 209 k-points): 42 s on 16 vCPUs (AMD EPYC).", "Our DFT code, r²SCAN single point with density of states (11 atoms, 75 k-points, 600-point k-mesh for the density of states): 18 s on 16 vCPUs (AMD EPYC).", "Our DFT code, r²SCAN+SOC single point with density of states (11 atoms, 75 k-points, 600-point k-mesh for the density of states): 48 s on 16 vCPUs (AMD EPYC).", "Together these used 47 vCPU-minutes."]}}